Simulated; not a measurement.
{"formula": "Li3LaSb2", "space_group": "P-3m1", "property": "Bader charges", "method": {"name": "r²SCAN, with Bader's analysis of the density", "program": "our DFT code", "known_error": "In our tests on over 100 crystals, our DFT code's and VASP's mean charges of an element differed by 0.01 e in the median, and by about 0.3 e at most, in perchlorates, where our DFT code's match a calculation with all the electrons."}, "notes": ["A Bader charge is not an oxidation state: in a salt it's usually smaller, and in an alloy it also counts how the atoms share the space.", "Our own script averages the atoms' charges, and gives any maximum of the density on a bond between two like atoms of a non-metal or metalloid to those atoms.", "The values leave out spin–orbit coupling.", "The remaining notes are on the crystal's structure and ground state.", "With spin–orbit coupling a gap in r²SCAN is usually too narrow, so it needn't be nearer the real one than the gap without."], "caution": "The crystal's structure or ground state is in some doubt; see the notes after the results.", "values": {"mean_charges_e": {"Li": 0.86, "La": 1.6, "Sb": -2.09}, "mean_basin_volumes_Å3": {"Li": 3.9, "La": 24.6, "Sb": 51.5}}, "structure": {"cell": {"a": 4.639, "c": 7.482}, "sites": [["Li", "1a", 0, 0, 0], ["Li", "2d", "1/3", "2/3", 0.1412], ["La", "1b", 0, 0, 0.5], ["Sb", "2d", "1/3", "2/3", 0.7586]], "relaxed_in": "r²SCAN", "starting_structure": "a calculated one from the Materials Project"}, "ground_state": {"method": "r²SCAN", "program": "our DFT code", "energy_above_hull_meV_per_atom": 0, "magnetic_order": "none"}, "notes_on_the_results": {"notes": ["The remaining notes are on the crystal's structure and ground state.", "In r²SCAN, a gap as narrow as this crystal's is often half the real one, or less."]}, "run_times": {"this_property": ["Our DFT code, r²SCAN single point with Bader charges (6 atoms, 320 k-points): 12 s on 4 vCPUs (Intel Xeon)."]}}